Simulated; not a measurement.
{"formula": "Hg(HF2)2", "space_group": "Fddd", "property": "effective masses", "method": {"name": "r²SCAN without spin–orbit coupling or phonons, as the bare bands' conductivity masses, averaged over each edge's carriers at 300 K", "program": "The DFT code and BoltzTraP2 26.3.1", "known_error": "We have no test on bands as narrow as its holes', whose masses depend strongly on the functional, and whose real carriers often hop as small polarons, while in our tests the electrons' masses of 12 semiconductors were 8% off HSE06's."}, "notes": ["A carrier's mass is the harmonic mean over directions.", "The distance to the next band is the least at one k-point, among the states within 0.1 eV of the edge.", "Spin–orbit coupling on its heavy atoms can change the masses markedly.", "Coordinates of k are in the reciprocal axes of the conventional cell.", "The remaining notes are on the crystal's structure and ground state.", "The gap of a halide in r²SCAN is typically 25 to 35% too narrow, by our tests.", "With spin–orbit coupling a gap in r²SCAN is usually too narrow, so it needn't be nearer the real one than the gap without."], "caution": "The crystal's structure or ground state is in some doubt; see the notes after the results.", "structure": {"origin_choice": 2, "cell": {"a": 5.579, "b": 10.322, "c": 10.62}, "sites": [["Hg", "8a", 0.125, 0.125, 0.125], ["H", "16g", 0.125, 0.125, 0.5042], ["F", "32h", 0.0319, 0.3048, 0.9929]], "relaxed_in": "r²SCAN", "starting_structure": "a calculated one, made by putting other elements into a structure from the Materials Project or the Crystallography Open Database and relaxing it with the learned potential PET-OMat"}, "values": {"electron_mass_mₑ": 0.48, "electron_masses_by_direction_mₑ": {"along b": 0.44, "along a": 0.49, "along c": 0.54}, "electron_density_of_states_mass_mₑ": 0.48, "effective_density_of_conduction_states_at_300_K_per_cm3": 8.3e+18, "conduction_bottom_at": "Γ", "distance_to_the_next_conduction_band_eV": 2.89, "hole_mass_mₑ": 8.1, "hole_masses_by_direction_mₑ": {"along b": 5.6, "along a": 9.7, "along c": 12}, "hole_density_of_states_mass_mₑ": 17, "effective_density_of_valence_states_at_300_K_per_cm3": 1.7e+21, "valence_top_at": "zone-boundary point k = (0, 0, 1)", "distance_to_the_next_valence_band_eV": 0.0}, "ground_state": {"method": "r²SCAN", "program": "dft", "energy_above_hull_meV_per_atom": 0, "magnetic_order": "none"}, "notes_on_the_results": {"notes": ["Two bands meet at the valence top, to within 5 meV.", "The remaining notes are on the crystal's structure and ground state.", "Learned potentials relaxed some other structures of this formula and put them higher, and DFT didn't calculate them, so one may still be lower."]}, "run_times": {"this_property": ["r²SCAN single point with band energies, 3 runs (14 atoms, 4×4×4 k-mesh): from 7 s (bands at 69 k-points) to 10 s (bands at 1 k-point) on 4 vCPUs, summing to 26 s.", "r²SCAN single point with band energies, 4 runs (14 atoms, 4×4×4 k-mesh): from 6 s to 12 s (both of those: bands at 320 k-points) on 16 vCPUs, summing to 34 s.", "BoltzTraP2, band interpolation and Boltzmann transport (14 atoms, 6 bands, 607 irreducible k-points): 37 s on 4 vCPUs (AMD EPYC).", "Together these used 13 vCPU-minutes."]}}